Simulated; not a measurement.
{"formula": "Sr2Pd3PtBi4", "space_group": "P-4m2", "property": "relaxed structure and formation energy", "method": {"name": "r²SCAN+rVV10", "program": "dft"}, "notes": ["A learned potential took the relaxation's first steps, and DFT finished it. No distortion of lower symmetry was looked for, except any that an order of spins or orbitals brings, so the crystal may be unstable against one.", "The hull is built from a list of measured and predicted phases of these elements, in the same method. Most of those were relaxed by a learned potential and then loosely by DFT, which in a few left the potential's cell as it was.", "In our tests the cohesive energies of 22 transition metals missed by 0.4 eV per atom on average, and a compound carries its elements' errors in proportion.", "Without spin–orbit coupling, which lowers free atoms of Tl, Pb, Bi and Po, the cohesive energy is too high.", "The states at the Fermi level are averaged over about 0.1 eV.", "A label such as Pd1 counts that element's sites, in the structure's order.", "Our list of phases has no other structure of this formula, so none was compared."], "structure": {"cell": {"a": 4.84, "c": 10.754}, "sites": [["Sr", "2g", 0, 0.5, 0.2355], ["Pd", "1a", 0, 0, 0], ["Pd", "2g", 0, 0.5, 0.6277], ["Pt", "1b", 0.5, 0.5, 0], ["Bi", "1c", 0.5, 0.5, 0.5], ["Bi", "1d", 0, 0, 0.5], ["Bi", "2g", 0, 0.5, 0.8766]], "relaxed_in": "r²SCAN+rVV10", "before_relaxation": {"source": "a calculated one from the Alexandria database", "space_group": "P-4m2", "cell": {"a": 4.898, "c": 10.956}, "sites": [["Sr", "2g", 0, 0.5, 0.2316], ["Pd", "1a", 0, 0, 0], ["Pd", "2g", 0, 0.5, 0.6291], ["Pt", "1b", 0.5, 0.5, 0], ["Bi", "1c", 0.5, 0.5, 0.5], ["Bi", "1d", 0, 0, 0.5], ["Bi", "2g", 0, 0.5, 0.8763]]}}, "values": {"formation_energy_eV_per_atom": -0.618, "energy_above_hull_meV_per_atom": 22, "cohesive_energy_eV_per_atom": 3.97, "band_gap_eV": 0.0, "states_at_fermi_level_per_eV_per_atom": 0.45, "unenhanced_sommerfeld_coefficient_mJ_per_K2_per_mol_of_atoms": 1.06, "density_g_per_cm3": 10.05, "volume_Å3_per_atom": 25.19, "magnetic_order": "none", "formation_energy_with_spin_orbit_eV_per_atom": -0.561, "band_gap_with_spin_orbit_eV": 0.0, "states_at_fermi_level_with_spin_orbit_per_eV_per_atom": 0.47, "dimensions_of_bonding": 3, "is_polar": false, "nearest_neighbours_Å": {"Pd–Bi": 2.68, "Pt–Bi": 2.76, "Sr–Pd": 3.5}, "neighbours": {"Sr": "6 Pd (2 at 3.50 and 4 at 3.73 Å), 2 Pt at 3.50 Å and 9 Bi (4 at 3.63, 4 at 3.73 and 1 at 3.86 Å)", "Pd1": "4 Bi at 2.76 Å, 4 Pt at 3.42 Å and 4 Sr at 3.50 Å", "Pd2": "5 Bi (1 at 2.68 and 4 at 2.78 Å) and 4 Sr at 3.73 Å", "Pt": "4 Bi at 2.76 Å, 4 Pd at 3.42 Å and 4 Sr at 3.50 Å", "Bi1 and Bi2": "4 Pd at 2.78 Å, 4 Bi at 3.42 Å and 4 Sr at 3.73 Å [distorted cuboctahedron]", "Bi3": "3 Pd (1 at 2.68 and 2 at 2.76 Å), 2 Pt at 2.76 Å and 5 Sr (4 at 3.63 and 1 at 3.86 Å)"}, "lowest_mixture_of_other_formulas": [{"formula": "SrPd2Bi2", "space_group": "P2_1/m", "share_of_atoms": 0.5, "formation_energy_eV_per_atom": -0.637, "structure_is_from": "the Materials Project"}, {"formula": "SrPtBi", "space_group": "Pnma", "share_of_atoms": 0.3, "formation_energy_eV_per_atom": -0.868, "structure_is_from": "Alexandria"}, {"formula": "PdBi", "space_group": "P6_3/mmc", "share_of_atoms": 0.2, "formation_energy_eV_per_atom": -0.306, "structure_is_from": "the Materials Project"}], "energy_above_that_mixture_meV_per_atom": 22}, "notes_on_the_results": {"notes": ["The values with spin–orbit coupling rest on a further run, with no atom moved. All the others leave it out. In our tests on four compounds of Pb, formation energies lay 0.12 eV per atom below measured enthalpies on average without the coupling, and 0.03 below with it. The coupling's change in the states at the Fermi level is only rough, above all near a band's edge, since its tetrahedra aren't corrected for the bands' curvature.", "The formation energy is relative to fcc Sr (ferromagnetic in r²SCAN+rVV10, unlike the real metal; the moments lower that metal by about 8 meV per Sr atom), fcc Pd (ferromagnetic in r²SCAN+rVV10, unlike the real metal; the moments lower that metal by about 10 meV per Pd atom), fcc Pt and rhombohedral Bi.", "No lower state came from starting with parallel spins."], "on_the_method": {"known_error": "On compounds with a large volume per atom in our tests, it missed measured formation enthalpies by 0.06 eV per atom and volumes by 1.7% on average. Its competing phases and elements may have used any of our builds. Put on one zero, their energies agreed within 0.13 meV per atom in nine of ten, but about one magnetic run in fifty ended in another state."}}, "run_times": {"relaxation_and_ground_state": ["The learned potential PET-MAD, first guess at the structure, which DFT may not use (10 atoms): 9 s on 4 vCPUs (AMD EPYC).", "r²SCAN+rVV10 single point, 5 runs (10 atoms): from 12 s (128 k-points, light settings) to 29 s (384 k-points) on 4 vCPUs (AMD EPYC), summing to 1.7 min.", "r²SCAN+rVV10 relaxation (10 atoms, 144 k-points, 5 steps): 12 s on 16 vCPUs (AMD EPYC).", "r²SCAN+rVV10 single point with band energies (10 atoms, 192 k-points, bands at 101 k-points): 17 s on 16 vCPUs (AMD EPYC).", "r²SCAN+rVV10 single point with density of states (10 atoms, 72 k-points, 576-point k-mesh for the density of states): 11 s on 16 vCPUs (AMD EPYC).", "r²SCAN+rVV10+SOC single point with density of states (10 atoms, 72 k-points, 576-point k-mesh for the density of states): 35 s on 16 vCPUs (AMD EPYC).", "Together these used 27 vCPU-minutes."]}}